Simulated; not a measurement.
{"formula": "Na3Au2Sn4", "space_group": "C2/m", "property": "Mössbauer parameters", "of": {"nucleus": "197Au"}, "method": {"name": "r²SCAN", "program": "dft", "known_error": "Those of linear gold(I) were 11 to 38% too small, and those of square-planar gold(III) up to 1.9 mm/s off, most of all where the measured one is near zero."}, "notes": ["Spin–orbit coupling is left out, which can move the gradients at and beside Au and Sn. In our tests it moved some heavy elements' by next to nothing, and Bi's in Bi₂Se₃ by over half.", "The line was fitted to shifts from −1.47 to +2.45 mm/s, so one outside that range may be further off."], "structure": {"cell": {"a": 11.301, "b": 4.654, "c": 9.316, "beta": 113.65}, "sites": [["Na", "2a", 0, 0, 0], ["Na", "4i", 0.314, 0, 0.3787], ["Au", "4i", 0.4036, 0, 0.7356], ["Sn", "4i", 0.0137, 0, 0.348], ["Sn", "4i", 0.2524, 0, 0.9018]], "relaxed_in": "r²SCAN", "starting_structure": "a calculated one from the Alexandria database"}, "values": {"sites": {"Au": {"isomer_shift_mm_per_s": null, "quadrupole_splitting_mm_per_s": 4.14, "Vzz_1e21_V_per_m2": 39.0, "asymmetry": 0.08, "Vzz_axis": "at 86° to its shortest bond (to Sn)"}}}, "ground_state": {"method": "r²SCAN", "program": "dft", "energy_above_hull_meV_per_atom": 0, "magnetic_order": "none"}, "notes_on_the_results": {"notes": ["The parameters are for atoms at rest. Velocities are for the γ ray of 77.3 keV. The splitting has the sign of eQVzz, for the ground level's tabulated quadrupole moment Q of +547 mb (Stone, IAEA, INDC(NDS)-0833, 2021).", "At Au the isomer shift comes out as +3.97 mm/s.", "By Löwdin's projections in the DFT code, Au's d orbitals hold 9.74 electrons, and dxy + dx²−y² − (dxz + dyz)/2 − dz² is −0.08, with z along the axis of Vzz. These counts move charge from anions to cations, so they compare only between sites with like neighbours, and to about 0.03 electron. A positive imbalance makes Vzz more positive, but uneven p orbitals, which aren't counted, often outweigh it.", "The isomer shift is against a source in Pt, from the density at the nucleus by a straight line that is fitted to the measured shifts of 12 sites. It misses those by nearly a fifth of their range, so the shift isn't given as a value."]}, "run_times": {"this_property": ["r²SCAN single point with electric field gradients (9 atoms, 1,944 k-points): 80 s on 16 vCPUs (Intel Xeon).", "r²SCAN single point with electric field gradients on a coarser k-mesh as a check (9 atoms, 972 k-points): 72 s on 4 vCPUs (Intel Xeon).", "r²SCAN single point (9 atoms, 480 k-points): 8 s on 16 vCPUs (AMD EPYC).", "Together these used 28 vCPU-minutes."]}}